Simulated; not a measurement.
{"formula": "Co2Ni3Pt4", "space_group": "C2/m", "property": "electric field gradients and quadrupole couplings", "method": {"name": "r²SCAN", "program": "our DFT code", "known_error": "These runs use our DFT code's usual PAW data, as the ground state did."}, "notes": ["The gradients are for atoms at rest. Vzz is the tensor's principal value of largest size. A coupling is the size of eQVzz/h, for the isotope's tabulated quadrupole moment Q (Stone, IAEA, INDC(NDS)-0833, 2021). A site's number counts its element's sites in the structure's order.", "Spin–orbit coupling is left out, which can move the gradients at and beside Pt. In our tests it moved some heavy elements' by next to nothing, and Bi's in Bi₂Se₃ by over half.", "The gradients are those of the magnetic state, whose order, uneven filling of the orbitals or slight distortion can give a site a gradient or an asymmetry that the structure's symmetry forbids. Where it makes a site's atoms differ, the largest is given. An NQR line leaves out the hyperfine field of that order, which would split it.", "The remaining notes are on the crystal's structure and ground state.", "r²SCAN puts the magnetic metals Cr, Fe and Co too low in energy beside many of their compounds, so one that has been made can seem unstable, most of all where that element is among its competing phases.", "r²SCAN can give a metal moments that are too large, or that the real one lacks, and can choose the wrong order."], "caution": "Some of these results are doubtful; see the notes after them.", "structure": {"cell": {"a": 13.624, "b": 2.682, "c": 7.158, "beta": 116.02}, "sites": [["Co", "4i", 0.3248, 0, 0.0058], ["Ni", "2a", 0, 0, 0], ["Ni", "4i", 0.148, 0, 0.6753], ["Pt", "4i", 0.1886, 0, 0.3131], ["Pt", "4i", 0.4874, 0, 0.68]], "relaxed_in": "r²SCAN", "starting_structure": "a calculated one from the Alexandria database"}, "values": {"sites": {"Co": {"Vzz_1e21_V_per_m2": 2.69, "asymmetry": 0.93, "isotope": "59Co", "quadrupole_coupling_size_MHz": 27.3, "highest_NQR_line_MHz": 5.3}, "Ni1": {"Vzz_1e21_V_per_m2": -1.69, "asymmetry": 0.08, "isotope": "61Ni", "quadrupole_coupling_size_MHz": 6.62, "highest_NQR_line_MHz": 3.31}, "Ni2": {"Vzz_1e21_V_per_m2": 1.02, "asymmetry": 0.2, "isotope": "61Ni", "quadrupole_coupling_size_MHz": 3.99, "highest_NQR_line_MHz": 2.01}, "Pt1": {"Vzz_1e21_V_per_m2": -5.71, "asymmetry": 0.61, "Vzz_axis": "along b (towards a neighbouring Pt)"}, "Pt2": {"Vzz_1e21_V_per_m2": 7.08, "asymmetry": 0.46, "Vzz_axis": "towards a neighbouring Co"}}}, "ground_state": {"method": "r²SCAN", "program": "our DFT code", "energy_above_hull_meV_per_atom": 47, "magnetic_order": "ferromagnetic"}, "notes_on_the_results": {"notes": ["At Pt1, a coarser mesh of k-points changes the gradient by 7%.", "By Löwdin's projections in our DFT code, Pt1's d orbitals hold 9.03 electrons, and dxy + dx²−y² − (dxz + dyz)/2 − dz² is +0.06, with z along the axis of Vzz; Pt2's d orbitals hold 9.04 electrons, and dxy + dx²−y² − (dxz + dyz)/2 − dz² is −0.04, with z along the axis of Vzz. These counts move charge from anions to cations, so they compare only between sites with like neighbours, and to about 0.03 electron. A positive imbalance makes Vzz more positive, but uneven p orbitals, which aren't counted, often outweigh it.", "The gradient at Pt1 and Pt2 is what is left of large parts that cancel.", "The gradient at Ni1 and Ni2 is less sure than the known error says. In our repeats of gradients over 0.3 × 10²¹ V/m² that passed our other checks, our DFT code's and VASP's sizes differed by over a quarter at 17 of 48 sites of Ni, against 4% of the sites of most other elements.", "At Co, Ni1 and Ni2, a coarser mesh of k-points may change the gradient by up to a quarter, or by 0.04 × 10²¹ V/m² where it is small.", "We haven't compared a gradient at Pt1 and Pt2 with measurement, so the known error doesn't cover it.", "Where the asymmetry is near 1, Vzz's sign and axis say little."]}, "run_times": {"this_property": ["Our DFT code, r²SCAN single point with electric field gradients (9 atoms, 3,600 k-points, spin-polarised): 2.3 min on 16 vCPUs (Intel Xeon).", "Our DFT code, r²SCAN single point with electric field gradients on a coarser k-mesh as a check (9 atoms, 1,728 k-points, spin-polarised): 2.7 min on 16 vCPUs (Intel Xeon).", "Our DFT code, r²SCAN single point (9 atoms, 960 k-points, spin-polarised): 1.9 min on 16 vCPUs (AMD EPYC).", "Together these used 1.9 vCPU-hours."]}}